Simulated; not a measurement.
{"formula": "FrBiF6", "space_group": "R-3", "property": "refractive index and optical absorption", "method": {"name": "r²SCAN with spin–orbit coupling, by independent particles, with the shift that would give HSE06's gap without the coupling, and without excitons, local fields or phonons", "program": "dft", "known_error": "In our tests it missed 15 measured gaps of compounds of Tl, Pb or Bi by 0.4 eV on average, mostly too low, and eight refractive indices were 4% too high."}, "notes": ["Each transition is smeared by 0.1 eV, which limits how well an onset is placed.", "The remaining notes are on the crystal's structure and ground state.", "Nearly all the compounds of Fr from which the hull is built are copies of like elements' compounds, so a missing competing phase is likelier than usual.", "The gap of a halide in r²SCAN is typically 25 to 35% too narrow, by our tests.", "With spin–orbit coupling a gap in r²SCAN is usually too narrow, so it needn't be nearer the real one than the gap without."], "structure": {"cell": {"a": 8.078, "c": 8.345}, "sites": [["Fr", "3a", 0, 0, 0], ["Bi", "3b", 0, 0, 0.5], ["F", "18f", 0.0473, 0.2198, 0.642]], "relaxed_in": "r²SCAN", "starting_structure": "a guess, made by putting other elements into another crystal's structure, with its cell estimated from like compounds, by learned potentials and a fit to DFT's volumes"}, "values": {"refractive_index_at_long_wavelengths": 1.55, "electronic_permittivity": 2.39, "refractive_index_at_589_nm": 1.57, "birefringence_at_long_wavelengths": 0.004, "birefringence_at_589_nm": 0.002, "abbe_number": 40, "onset_of_direct_absorption_at_1_per_μm_eV": 4.98, "onset_above_band_gap_eV": 0.15, "onset_of_direct_absorption_at_10_per_μm_eV": 5.25, "direct_absorption_at_589_nm_per_μm": 0, "efficiency_of_an_ideal_solar_cell_0.5_μm_thick_by_direct_absorption_percent": 0.0}, "ground_state": {"method": "r²SCAN", "program": "dft", "energy_above_hull_meV_per_atom": 0, "magnetic_order": "none"}, "notes_on_the_results": {"notes": ["Every transition is moved up by 1.31 eV, which without the coupling would make the least direct gap 5.40 eV, as in HSE06. The coupling narrows r²SCAN's least direct gap by 0.42 eV, to 3.67 eV, which the shift makes 4.98 eV. It narrows r²SCAN's band gap by 0.32 eV, and the same change turns the 5.14 eV in HSE06 into 4.82 eV.", "Some polarisation reaches 1 per μm at 4.98 eV, and at 5.14 eV all of them do, a spread of 0.17 eV. By axis, it is first reached at 4.98 eV across c and 5.14 eV along c.", "Up to 12 eV, the mean ε₂, smoothed by 0.1 eV, has 5 peaks, of which the lowest in energy and the most prominent are 1.3 at 5.5 eV, 4.4 at 8.4 eV, 2.2 at 9.0 eV and 2.1 at 11.4 eV.", "Without the coupling, by the same functional and shift, absorption would reach 1 per μm at 5.40 eV, which is 0.26 eV above its band gap of 5.14 eV; the spread between polarisations would be 0.21 eV; the index at 589 nm would be 1.56; the Abbe number would be 43.8; a film's efficiency would be 0.0%.", "HSE06's own gap with the coupling is 4.59 eV, where this spectrum takes 4.82."]}, "run_times": {"this_property": ["r²SCAN single point (8 atoms, 81 k-points): 12 s on 4 vCPUs (Intel Xeon).", "HSE06 single point with band energies (8 atoms, 54 k-points, bands at 3 k-points): 10 s on 16 vCPUs (AMD EPYC).", "r²SCAN+SOC single point with band energies (8 atoms, 81 k-points, with a search for the band edges over many further k-points): 60 s on 16 vCPUs (Intel Xeon).", "r²SCAN+SOC single point with independent-particle optics (8 atoms, 81 k-points, 5,184-point k-mesh for the optics, 62 empty bands): 26 min on 16 vCPUs (Intel Xeon).", "r²SCAN single point with independent-particle optics (8 atoms, 81 k-points, 5,184-point k-mesh for the optics, 31 empty bands): 61 s on 16 vCPUs (AMD EPYC).", "r²SCAN single point with independent-particle optics (8 atoms, 5×5×5 k-mesh, 31 empty bands, k·p interpolation between the k-points): 6.8 min on 4 vCPUs (Intel Xeon).", "Together these used 7.9 vCPU-hours."]}}